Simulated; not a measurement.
{"material": "amorphous P₀.₈B₀.₂O₁.₆₇N₀.₄₂ on 4H-SiC", "family": "amorphous insulators on GaN and silicon carbide", "design": {"channel": "4H-SiC", "host": "P", "guest": "B", "share": 0.2, "nitrogen": 0.2}, "what": "one periodic stack of amorphous P₀.₈B₀.₂O₁.₆₇N₀.₄₂ and 4H-SiC(0001), with two interfaces", "formula": "B7C120H24N17O67P28Si120", "method": "Quenched from the melt with the learned potential PET-MAD, and partly relaxed in r²SCAN with the channel's inner planes held. The barriers use this stack's line-up, HSE06 edges for the channel, and dielectric-dependent PBE0 edges for the vibrating glass. The channel is two mirrored halves, whose backs are capped with hydrogen and face each other across a gap.", "check_against_measurements": {"summary": "Barriers for holes were compared with 18 photoemission values from three groups, mostly of simple oxides on GaN. A change of insulator within one group's values was 0.63 eV off, against 1.03 eV for predicting no change, but among the metal oxides alone it was hardly better than predicting no change. Barriers for electrons failed the same check (1.6 eV off, no better than no change), and oxynitrides, the interface's own dipole and the other properties are unchecked.", "properties": {"barrier for holes": {"bar": "missed, with an error in a change of 0.63 eV, where 0.5 was allowed and predicting no change gives 1.03", "least_change_taken_as_resolved": "0.65 eV"}}, "failed": {"barrier for electrons": "an error in a change of 1.63 eV, against a bar of 0.50 and 1.60 for predicting no change"}}, "known_limit": "Against 12 measured cases on GaN and SiC, ten of this method's conduction edges were within about 0.8 eV, as often high as low. MgO's was about 3 eV too low, and that of an oxide of Al and Ti 1.5 eV too high. So a change in the barrier for electrons between insulators was no better than predicting none.", "caveats": ["By our own rule, a cell is partly crystallised if its cations' strongest Bragg peak is over half a perfect crystal's. Glassy ones have 0.15 to 0.4 of it, and some lie between.", "The hybrid's gaps of these glasses can miss those of real films by about 2 eV either way. Silica's is 9.9 eV against a measured 8.9 (Afanas'ev and Stesmans, 2000), and MgO's barriers on GaN are 2.3 eV for holes and 0.1 for electrons, against a measured 1.2 and 2.8 (Supardan and colleagues, 2019)."], "quench_ps": 13.8, "partly_crystallised": false, "strongest_bragg_peak_of_the_cations": 0.3, "barriers_ev": {"electrons": 4.029, "holes": 1.305}, "r2scan_gap_at_one_k_point_ev": 0.499, "largest_force_left_ev_angstrom": 0.084, "structure_from_learned_potential": {"lattice_angstrom": [[9.228, 5.328, 0.0], [-9.228, 5.328, 0.0], [0.0, 0.0, 47.774]], "sites_fractional": [["Si", 0.0084, 0.5047, 0.5752], ["Si", 0.1733, 0.8463, 0.5746], ["Si", 0.0063, 0.0054, 0.5748], ["Si", 0.1704, 0.34, 0.5724], ["Si", 0.3379, 0.6733, 0.5731], ["Si", 0.3356, 0.171, 0.5711], ["Si", 0.502, 0.5047, 0.5729], ["Si", 0.6651, 0.8341, 0.5749], ["Si", 0.5044, 0.008, 0.5746], ["Si", 0.6688, 0.3403, 0.5741], ["Si", 0.8354, 0.6685, 0.575], ["Si", 0.8382, 0.1698, 0.5733], ["C", 0.1713, 0.6758, 0.562], ["C", 0.3372, 0.0052, 0.5596], ["C", 0.1673, 0.1714, 0.5601], ["C", 0.3365, 0.5055, 0.5595], ["C", 0.5025, 0.839, 0.5606], ["C", 0.5016, 0.3382, 0.5602], ["C", 0.6704, 0.6693, 0.5608], ["C", 0.8359, 1.0, 0.5621], ["C", 0.6719, 0.1734, 0.5612], ["C", 0.8399, 0.5048, 0.5618], ["C", 0.002, 0.8368, 0.5618], ["C", 0.0031, 0.3373, 0.56], ["Si", 0.1676, 0.6688, 0.5215], ["Si", 0.3339, 0.0001, 0.5206], ["Si", 0.166, 0.1673, 0.5206], ["Si", 0.3339, 0.501, 0.5204], ["Si", 0.5001, 0.8341, 0.5212], ["Si", 0.5003, 0.3343, 0.5206], ["Si", 0.6675, 0.6672, 0.5211], ["Si", 0.8337, 0.9994, 0.5215], ["Si", 0.6676, 0.168, 0.5213], ["Si", 0.8349, 0.5009, 0.5216], ["Si", 1.0, 0.8336, 0.5214], ["Si", 0.0002, 0.3341, 0.5208], ["C", 0.1667, 0.5, 0.5079], ["C", 0.3333, 0.8333, 0.5079], ["C", 0.1667, 1.0, 0.5079], ["C", 0.3333, 0.3333, 0.5079], ["C", 0.5, 0.6667, 0.5079], ["C", 0.5, 0.1667, 0.5079], ["C", 0.6667, 0.5, 0.5079], ["C", 0.8333, 0.8333, 0.5079], ["C", 0.6667, 1.0, 0.5079], ["C", 0.8333, 0.3333, 0.5079], ["C", 0.0, 0.6667, 0.5079], ["C", 0.0, 0.1667, 0.5079], ["Si", 0.1667, 0.5, 0.4682], ["Si", 0.3333, 0.8333, 0.4682], ["Si", 0.1667, 1.0, 0.4682], ["Si", 0.3333, 0.3333, 0.4682], ["Si", 0.5, 0.6667, 0.4682], ["Si", 0.5, 0.1667, 0.4682], ["Si", 0.6667, 0.5, 0.4682], ["Si", 0.8333, 0.8333, 0.4682], ["Si", 0.6667, 1.0, 0.4682], ["Si", 0.8333, 0.3333, 0.4682], ["Si", 0.0, 0.6667, 0.4682], ["Si", 0.0, 0.1667, 0.4682], ["C", 0.1667, 0.6667, 0.455], ["C", 0.3333, 0.0, 0.455], ["C", 0.1667, 0.1667, 0.455], ["C", 0.3333, 0.5, 0.455], ["C", 0.5, 0.8333, 0.455], ["C", 0.5, 0.3333, 0.455], ["C", 0.6667, 0.6667, 0.455], ["C", 0.8333, 0.0, 0.455], ["C", 0.6667, 0.1667, 0.455], ["C", 0.8333, 0.5, 0.455], ["C", 0.0, 0.8333, 0.455], ["C", 0.0, 0.3333, 0.455], ["Si", 0.1667, 0.6667, 0.4155], ["Si", 0.3333, 0.0, 0.4155], ["Si", 0.1667, 0.1667, 0.4155], ["Si", 0.3333, 0.5, 0.4155], ["Si", 0.5, 0.8333, 0.4155], ["Si", 0.5, 0.3333, 0.4155], ["Si", 0.6667, 0.6667, 0.4155], ["Si", 0.8333, 0.0, 0.4155], ["Si", 0.6667, 0.1667, 0.4155], ["Si", 0.8333, 0.5, 0.4155], ["Si", 0.0, 0.8333, 0.4155], ["Si", 0.0, 0.3333, 0.4155], ["C", 1.0, 0.5, 0.4025], ["C", 0.1667, 0.8333, 0.4025], ["C", 0.0, 0.0, 0.4025], ["C", 0.1667, 0.3333, 0.4025], ["C", 0.3333, 0.6667, 0.4025], ["C", 0.3333, 0.1667, 0.4025], ["C", 0.5, 0.5, 0.4025], ["C", 0.6667, 0.8333, 0.4025], ["C", 0.5, 1.0, 0.4025], ["C", 0.6667, 0.3333, 0.4025], ["C", 0.8333, 0.6667, 0.4025], ["C", 0.8333, 0.1667, 0.4025], ["Si", 1.0, 0.5, 0.3628], ["Si", 0.1667, 0.8333, 0.3628], ["Si", 0.0, 0.0, 0.3628], ["Si", 0.1667, 0.3333, 0.3628], ["Si", 0.3333, 0.6667, 0.3628], ["Si", 0.3333, 0.1667, 0.3628], ["Si", 0.5, 0.5, 0.3628], ["Si", 0.6667, 0.8333, 0.3628], ["Si", 0.5, 1.0, 0.3628], ["Si", 0.6667, 0.3333, 0.3628], ["Si", 0.8333, 0.6667, 0.3628], ["Si", 0.8333, 0.1667, 0.3628], ["C", 0.1667, 0.6667, 0.3496], ["C", 0.3333, 0.0, 0.3496], ["C", 0.1667, 0.1667, 0.3496], ["C", 0.3333, 0.5, 0.3496], ["C", 0.5, 0.8333, 0.3496], ["C", 0.5, 0.3333, 0.3496], ["C", 0.6667, 0.6667, 0.3496], ["C", 0.8333, 0.0, 0.3496], ["C", 0.6667, 0.1667, 0.3496], ["C", 0.8333, 0.5, 0.3496], ["C", 0.0, 0.8333, 0.3496], ["C", 0.0, 0.3333, 0.3496], ["H", 0.1667, 0.6667, 0.3272], ["H", 0.3333, 0.0, 0.3272], ["H", 0.1667, 0.1667, 0.3272], ["H", 0.3333, 0.5, 0.3272], ["H", 0.5, 0.8333, 0.3272], ["H", 0.5, 0.3333, 0.3272], ["H", 0.6667, 0.6667, 0.3272], ["H", 0.8333, 0.0, 0.3272], ["H", 0.6667, 0.1667, 0.3272], ["H", 0.8333, 0.5, 0.3272], ["H", 0.0, 0.8333, 0.3272], ["H", 0.0, 0.3333, 0.3272], ["Si", 0.0026, 0.5045, 0.9995], ["Si", 0.1675, 0.8294, 0.0019], ["Si", 0.9921, 0.9926, 0.0009], ["Si", 0.1615, 0.3297, 0.9993], ["Si", 0.328, 0.6664, 0.0003], ["Si", 0.3292, 0.1632, 0.0001], ["Si", 0.4993, 0.5014, 0.998], ["Si", 0.6702, 0.8358, 0.0007], ["Si", 0.5032, 0.0052, 0.0011], ["Si", 0.6669, 0.3328, 0.003], ["Si", 0.8354, 0.6693, 0.0014], ["Si", 0.83, 0.1684, 0.0015], ["C", 0.167, 0.666, 0.0155], ["C", 0.334, 0.0001, 0.0131], ["C", 0.1622, 0.1628, 0.0124], ["C", 0.332, 0.499, 0.0114], ["C", 0.5003, 0.834, 0.0115], ["C", 0.4972, 0.3338, 0.012], ["C", 0.6652, 0.6661, 0.0128], ["C", 0.8316, 0.0024, 0.014], ["C", 0.6661, 0.167, 0.0156], ["C", 0.8332, 0.5015, 0.0131], ["C", 0.0017, 0.8327, 0.0142], ["C", 0.9981, 0.3338, 0.0126], ["Si", 0.1665, 0.6662, 0.0537], ["Si", 0.3335, 0.0001, 0.053], ["Si", 0.1657, 0.1658, 0.0525], ["Si", 0.333, 0.4998, 0.0521], ["Si", 0.5, 0.8335, 0.0525], ["Si", 0.4991, 0.3338, 0.0526], ["Si", 0.6658, 0.666, 0.0527], ["Si", 0.8331, 0.0007, 0.0533], ["Si", 0.6667, 0.1665, 0.054], ["Si", 0.834, 0.5008, 0.0529], ["Si", 0.0004, 0.8331, 0.0534], ["Si", 0.9999, 0.3337, 0.0526], ["C", 0.1667, 0.5, 0.0658], ["C", 0.3333, 0.8333, 0.0658], ["C", 0.1667, 1.0, 0.0658], ["C", 0.3333, 0.3333, 0.0658], ["C", 0.5, 0.6667, 0.0658], ["C", 0.5, 0.1667, 0.0658], ["C", 0.6667, 0.5, 0.0658], ["C", 0.8333, 0.8333, 0.0658], ["C", 0.6667, 1.0, 0.0658], ["C", 0.8333, 0.3333, 0.0658], ["C", 0.0, 0.6667, 0.0658], ["C", 0.0, 0.1667, 0.0658], ["Si", 0.1667, 0.5, 0.1054], ["Si", 0.3333, 0.8333, 0.1054], ["Si", 0.1667, 1.0, 0.1054], ["Si", 0.3333, 0.3333, 0.1054], ["Si", 0.5, 0.6667, 0.1054], ["Si", 0.5, 0.1667, 0.1054], ["Si", 0.6667, 0.5, 0.1054], ["Si", 0.8333, 0.8333, 0.1054], ["Si", 0.6667, 1.0, 0.1054], ["Si", 0.8333, 0.3333, 0.1054], ["Si", 0.0, 0.6667, 0.1054], ["Si", 0.0, 0.1667, 0.1054], ["C", 0.1667, 0.6667, 0.1186], ["C", 0.3333, 0.0, 0.1186], ["C", 0.1667, 0.1667, 0.1186], ["C", 0.3333, 0.5, 0.1186], ["C", 0.5, 0.8333, 0.1186], ["C", 0.5, 0.3333, 0.1186], ["C", 0.6667, 0.6667, 0.1186], ["C", 0.8333, 0.0, 0.1186], ["C", 0.6667, 0.1667, 0.1186], ["C", 0.8333, 0.5, 0.1186], ["C", 0.0, 0.8333, 0.1186], ["C", 0.0, 0.3333, 0.1186], ["Si", 0.1667, 0.6667, 0.1581], ["Si", 0.3333, 0.0, 0.1581], ["Si", 0.1667, 0.1667, 0.1581], ["Si", 0.3333, 0.5, 0.1581], ["Si", 0.5, 0.8333, 0.1581], ["Si", 0.5, 0.3333, 0.1581], ["Si", 0.6667, 0.6667, 0.1581], ["Si", 0.8333, 0.0, 0.1581], ["Si", 0.6667, 0.1667, 0.1581], ["Si", 0.8333, 0.5, 0.1581], ["Si", 0.0, 0.8333, 0.1581], ["Si", 0.0, 0.3333, 0.1581], ["C", 1.0, 0.5, 0.1712], ["C", 0.1667, 0.8333, 0.1712], ["C", 0.0, 0.0, 0.1712], ["C", 0.1667, 0.3333, 0.1712], ["C", 0.3333, 0.6667, 0.1712], ["C", 0.3333, 0.1667, 0.1712], ["C", 0.5, 0.5, 0.1712], ["C", 0.6667, 0.8333, 0.1712], ["C", 0.5, 1.0, 0.1712], ["C", 0.6667, 0.3333, 0.1712], ["C", 0.8333, 0.6667, 0.1712], ["C", 0.8333, 0.1667, 0.1712], ["Si", 1.0, 0.5, 0.2108], ["Si", 0.1667, 0.8333, 0.2108], ["Si", 0.0, 0.0, 0.2108], ["Si", 0.1667, 0.3333, 0.2108], ["Si", 0.3333, 0.6667, 0.2108], ["Si", 0.3333, 0.1667, 0.2108], ["Si", 0.5, 0.5, 0.2108], ["Si", 0.6667, 0.8333, 0.2108], ["Si", 0.5, 1.0, 0.2108], ["Si", 0.6667, 0.3333, 0.2108], ["Si", 0.8333, 0.6667, 0.2108], ["Si", 0.8333, 0.1667, 0.2108], ["C", 0.1667, 0.6667, 0.224], ["C", 0.3333, 0.0, 0.224], ["C", 0.1667, 0.1667, 0.224], ["C", 0.3333, 0.5, 0.224], ["C", 0.5, 0.8333, 0.224], ["C", 0.5, 0.3333, 0.224], ["C", 0.6667, 0.6667, 0.224], ["C", 0.8333, 0.0, 0.224], ["C", 0.6667, 0.1667, 0.224], ["C", 0.8333, 0.5, 0.224], ["C", 0.0, 0.8333, 0.224], ["C", 0.0, 0.3333, 0.224], ["H", 0.1667, 0.6667, 0.2464], ["H", 0.3333, 0.0, 0.2464], ["H", 0.1667, 0.1667, 0.2464], ["H", 0.3333, 0.5, 0.2464], ["H", 0.5, 0.8333, 0.2464], ["H", 0.5, 0.3333, 0.2464], ["H", 0.6667, 0.6667, 0.2464], ["H", 0.8333, 0.0, 0.2464], ["H", 0.6667, 0.1667, 0.2464], ["H", 0.8333, 0.5, 0.2464], ["H", 0.0, 0.8333, 0.2464], ["H", 0.0, 0.3333, 0.2464], ["O", 0.0482, 0.9724, 0.837], ["P", 0.19, 0.0309, 0.6217], ["N", 0.7309, 0.2403, 0.6382], ["B", 0.1594, 0.9391, 0.7713], ["N", 0.2201, 0.0655, 0.6535], ["O", 0.5865, 0.5734, 0.6938], ["O", 0.9335, 0.1025, 0.8598], ["N", 0.8289, 0.1076, 0.7016], ["O", 0.9913, 0.7127, 0.6526], ["O", 0.312, 0.6455, 0.8858], ["N", 0.338, 0.6458, 0.611], ["O", 0.1484, 0.9883, 0.9312], ["O", 0.0506, 0.1229, 0.728], ["O", 0.2921, 0.4184, 0.8704], ["P", 0.63, 0.6961, 0.6729], ["O", 0.7912, 0.1871, 0.8299], ["O", 0.9873, 0.1296, 0.8088], ["P", 0.1767, 0.4998, 0.6201], ["N", 0.6345, 0.8089, 0.6099], ["B", 0.0328, 0.9933, 0.7378], ["O", 0.8954, 0.8758, 0.9226], ["O", 0.3166, 0.5199, 0.8227], ["O", 0.9502, 0.4128, 0.7897], ["O", 0.6716, 0.3122, 0.9688], ["O", 0.4522, 0.5416, 0.9106], ["P", 0.1216, 0.1042, 0.8159], ["P", 0.2995, 0.5086, 0.8987], ["O", 0.5541, 0.9784, 0.7094], ["N", 0.6968, 0.906, 0.7417], ["P", 0.9752, 0.2098, 0.7173], ["O", 0.859, 0.1625, 0.6068], ["O", 0.8018, 0.1696, 0.9663], ["B", 0.8533, 0.2289, 0.6306], ["O", 0.4942, 0.5028, 0.9628], ["O", 0.5397, 0.989, 0.6595], ["O", 0.4958, 0.5229, 0.608], ["P", 0.3118, 0.7918, 0.9004], ["O", 0.6827, 0.6858, 0.931], ["O", 0.4722, 0.4292, 0.7355], ["P", 0.9264, 0.191, 0.8331], ["O", 0.327, 0.1532, 0.9658], ["O", 0.1553, 0.9919, 0.7454], ["O", 0.3236, 0.7828, 0.684], ["O", 0.9526, 0.9562, 0.9679], ["O", 0.1117, 0.5857, 0.7514], ["O", 0.1823, 0.8885, 0.6092], ["O", 0.3362, 0.8341, 0.7425], ["P", 0.3749, 0.165, 0.6683], ["B", 0.0352, 0.9554, 0.9138], ["O", 0.9629, 0.2592, 0.6494], ["N", 0.0411, 0.5064, 0.6103], ["B", 0.7611, 0.8215, 0.7451], ["O", 0.1883, 0.4864, 0.6528], ["O", 0.7652, 0.7264, 0.6563], ["O", 0.0908, 0.3112, 0.6937], ["O", 0.1822, 0.3639, 0.6074], ["O", 0.2503, 0.8451, 0.8796], ["O", 0.3058, 0.6718, 0.966], ["P", 0.293, 0.1365, 0.9335], ["O", 0.3868, 0.0516, 0.6901], ["P", 0.5059, 0.5822, 0.7465], ["N", 0.1779, 0.4304, 0.9203], ["P", 0.6943, 0.9673, 0.7127], ["P", 0.2298, 0.3772, 0.8403], ["N", 0.1569, 0.8184, 0.7819], ["P", 0.8453, 0.6413, 0.6417], ["O", 0.1781, 0.8129, 0.9678], ["O", 0.1711, 0.6929, 0.9229], ["N", 0.4107, 0.1413, 0.9149], ["O", 0.4247, 0.6406, 0.7328], ["O", 0.6732, 0.2055, 0.9238], ["N", 0.3897, 0.2939, 0.6874], ["P", 0.5663, 0.2711, 0.9059], ["P", 0.8147, 0.8115, 0.9512], ["N", 0.6026, 0.415, 0.9234], ["P", 0.0403, 0.3862, 0.6708], ["B", 0.1877, 0.332, 0.9381], ["P", 0.2246, 0.7473, 0.7626], ["O", 0.83, 0.6669, 0.6098], ["N", 0.2425, 0.246, 0.8302], ["P", 0.6693, 0.1792, 0.9546], ["O", 0.3098, 0.6888, 0.7881], ["N", 0.0205, 0.5301, 0.965], ["P", 0.9458, 0.9594, 0.8624], ["O", 0.0583, 0.0064, 0.8872], ["O", 0.8379, 0.6928, 0.9669], ["O", 0.0438, 0.017, 0.6099], ["O", 0.9707, 0.4612, 0.6823], ["O", 0.1499, 0.3136, 0.9658], ["N", 0.9704, 0.3052, 0.7415], ["N", 0.5005, 0.015, 0.609], ["P", 0.3138, 0.5495, 0.7895], ["O", 0.0684, 0.347, 0.8406], ["O", 0.9062, 0.8683, 0.7438], ["P", 0.5654, 0.1033, 0.6356], ["P", 0.5272, 0.3985, 0.7051], ["O", 0.248, 0.2515, 0.9269], ["P", 0.5015, 0.6664, 0.6191], ["P", 0.1602, 0.6654, 0.9543], ["O", 0.6605, 0.8353, 0.6873], ["P", 0.4334, 0.9339, 0.6857], ["O", 0.6524, 0.3817, 0.7101], ["O", 0.8107, 0.8248, 0.8648], ["O", 0.1709, 0.0535, 0.7917], ["O", 0.1839, 0.4209, 0.7762], ["O", 0.5328, 0.0411, 0.9665], ["O", 0.4978, 0.6468, 0.6524], ["B", 0.6699, 0.3452, 0.6354], ["O", 0.4433, 0.8642, 0.9175], ["O", 0.3161, 0.162, 0.6054], ["N", 0.5128, 0.2164, 0.6475], ["O", 0.7359, 0.4824, 0.65], ["P", 0.5614, 0.5271, 0.9314], ["O", 0.4537, 0.5503, 0.78], ["O", 0.6167, 0.2846, 0.8774], ["P", 0.0285, 0.4248, 0.7638], ["O", 0.6546, 0.3682, 0.6066], ["O", 0.6954, 0.8391, 0.9662], ["O", 0.6734, 0.6706, 0.7511]]}, "structure_after_r2scan": {"lattice_angstrom": [[9.228, 5.328, 0.0], [-9.228, 5.328, 0.0], [0.0, 0.0, 47.774]], "sites_fractional": [["Si", 0.0052, 0.5, 0.5751], ["Si", 0.1703, 0.8419, 0.5741], ["Si", 0.003, 0.0014, 0.5743], ["Si", 0.1675, 0.3357, 0.5721], ["Si", 0.3347, 0.6687, 0.5732], ["Si", 0.333, 0.167, 0.5711], ["Si", 0.4995, 0.5007, 0.5724], ["Si", 0.6612, 0.8291, 0.5749], ["Si", 0.5015, 0.0033, 0.5742], ["Si", 0.6657, 0.3352, 0.5738], ["Si", 0.8321, 0.6638, 0.5748], ["Si", 0.8351, 0.1657, 0.5728], ["C", 0.1686, 0.6721, 0.5619], ["C", 0.3348, 0.0019, 0.5594], ["C", 0.1654, 0.1682, 0.5599], ["C", 0.3339, 0.5018, 0.5593], ["C", 0.4995, 0.8349, 0.5604], ["C", 0.499, 0.3345, 0.5601], ["C", 0.6684, 0.6658, 0.5605], ["C", 0.8328, 0.9959, 0.5618], ["C", 0.6693, 0.1695, 0.5607], ["C", 0.8369, 0.5007, 0.5617], ["C", 0.9989, 0.8327, 0.5615], ["C", 0.0005, 0.3333, 0.5597], ["Si", 0.1673, 0.6683, 0.5215], ["Si", 0.3336, 0.9996, 0.5207], ["Si", 0.1657, 0.1669, 0.5206], ["Si", 0.3336, 0.5004, 0.5205], ["Si", 0.4995, 0.8334, 0.5212], ["Si", 0.4998, 0.3336, 0.5207], ["Si", 0.6673, 0.6666, 0.5212], ["Si", 0.8331, 0.9984, 0.5216], ["Si", 0.6672, 0.1674, 0.5213], ["Si", 0.8345, 0.5, 0.5217], ["Si", 0.9993, 0.8328, 0.5215], ["Si", 0.9997, 0.3334, 0.5208], ["C", 0.1667, 0.5, 0.5079], ["C", 0.3333, 0.8333, 0.5079], ["C", 0.1667, 1.0, 0.5079], ["C", 0.3333, 0.3333, 0.5079], ["C", 0.5, 0.6667, 0.5079], ["C", 0.5, 0.1667, 0.5079], ["C", 0.6667, 0.5, 0.5079], ["C", 0.8333, 0.8333, 0.5079], ["C", 0.6667, 1.0, 0.5079], ["C", 0.8333, 0.3333, 0.5079], ["C", 0.0, 0.6667, 0.5079], ["C", 0.0, 0.1667, 0.5079], ["Si", 0.1667, 0.5, 0.4682], ["Si", 0.3333, 0.8333, 0.4682], ["Si", 0.1667, 1.0, 0.4682], ["Si", 0.3333, 0.3333, 0.4682], ["Si", 0.5, 0.6667, 0.4682], ["Si", 0.5, 0.1667, 0.4682], ["Si", 0.6667, 0.5, 0.4682], ["Si", 0.8333, 0.8333, 0.4682], ["Si", 0.6667, 1.0, 0.4682], ["Si", 0.8333, 0.3333, 0.4682], ["Si", 0.0, 0.6667, 0.4682], ["Si", 0.0, 0.1667, 0.4682], ["C", 0.1667, 0.6667, 0.455], ["C", 0.3333, 0.0, 0.455], ["C", 0.1667, 0.1667, 0.455], ["C", 0.3333, 0.5, 0.455], ["C", 0.5, 0.8333, 0.455], ["C", 0.5, 0.3333, 0.455], ["C", 0.6667, 0.6667, 0.455], ["C", 0.8333, 0.0, 0.455], ["C", 0.6667, 0.1667, 0.455], ["C", 0.8333, 0.5, 0.455], ["C", 0.0, 0.8333, 0.455], ["C", 0.0, 0.3333, 0.455], ["Si", 0.1667, 0.6667, 0.4155], ["Si", 0.3333, 0.0, 0.4155], ["Si", 0.1667, 0.1667, 0.4155], ["Si", 0.3333, 0.5, 0.4155], ["Si", 0.5, 0.8333, 0.4155], ["Si", 0.5, 0.3333, 0.4155], ["Si", 0.6667, 0.6667, 0.4155], ["Si", 0.8333, 0.0, 0.4155], ["Si", 0.6667, 0.1667, 0.4155], ["Si", 0.8333, 0.5, 0.4155], ["Si", 0.0, 0.8333, 0.4155], ["Si", 0.0, 0.3333, 0.4155], ["C", 1.0, 0.5, 0.4025], ["C", 0.1667, 0.8333, 0.4025], ["C", 0.0, 0.0, 0.4025], ["C", 0.1667, 0.3333, 0.4025], ["C", 0.3333, 0.6667, 0.4025], ["C", 0.3333, 0.1667, 0.4025], ["C", 0.5, 0.5, 0.4025], ["C", 0.6667, 0.8333, 0.4025], ["C", 0.5, 1.0, 0.4025], ["C", 0.6667, 0.3333, 0.4025], ["C", 0.8333, 0.6667, 0.4025], ["C", 0.8333, 0.1667, 0.4025], ["Si", 1.0, 0.5, 0.3628], ["Si", 0.1667, 0.8333, 0.3628], ["Si", 0.0, 0.0, 0.3628], ["Si", 0.1667, 0.3333, 0.3628], ["Si", 0.3333, 0.6667, 0.3628], ["Si", 0.3333, 0.1667, 0.3628], ["Si", 0.5, 0.5, 0.3628], ["Si", 0.6667, 0.8333, 0.3628], ["Si", 0.5, 1.0, 0.3628], ["Si", 0.6667, 0.3333, 0.3628], ["Si", 0.8333, 0.6667, 0.3628], ["Si", 0.8333, 0.1667, 0.3628], ["C", 0.1667, 0.6667, 0.3496], ["C", 0.3333, 0.0, 0.3496], ["C", 0.1667, 0.1667, 0.3496], ["C", 0.3333, 0.5, 0.3496], ["C", 0.5, 0.8333, 0.3496], ["C", 0.5, 0.3333, 0.3496], ["C", 0.6667, 0.6667, 0.3496], ["C", 0.8333, 0.0, 0.3496], ["C", 0.6667, 0.1667, 0.3496], ["C", 0.8333, 0.5, 0.3496], ["C", 0.0, 0.8333, 0.3496], ["C", 0.0, 0.3333, 0.3496], ["H", 0.1667, 0.6667, 0.3272], ["H", 0.3333, 0.0, 0.3272], ["H", 0.1667, 0.1667, 0.3272], ["H", 0.3333, 0.5, 0.3272], ["H", 0.5, 0.8333, 0.3272], ["H", 0.5, 0.3333, 0.3272], ["H", 0.6667, 0.6667, 0.3272], ["H", 0.8333, 0.0, 0.3272], ["H", 0.6667, 0.1667, 0.3272], ["H", 0.8333, 0.5, 0.3272], ["H", 0.0, 0.8333, 0.3272], ["H", 0.0, 0.3333, 0.3272], ["Si", 0.0022, 0.5032, 0.9989], ["Si", 0.1676, 0.8283, 0.0015], ["Si", 0.9921, 0.9919, 0.0006], ["Si", 0.1617, 0.3281, 0.9989], ["Si", 0.328, 0.6647, 1.0], ["Si", 0.329, 0.1622, 0.9999], ["Si", 0.4992, 0.5003, 0.9978], ["Si", 0.6695, 0.8342, 0.0001], ["Si", 0.5028, 0.004, 0.0006], ["Si", 0.6667, 0.332, 0.0025], ["Si", 0.8353, 0.6682, 0.0011], ["Si", 0.8301, 0.1672, 0.001], ["C", 0.1668, 0.6648, 0.0153], ["C", 0.3338, 0.9992, 0.0129], ["C", 0.1624, 0.1619, 0.0123], ["C", 0.3319, 0.4977, 0.0113], ["C", 0.5001, 0.833, 0.0112], ["C", 0.4972, 0.3328, 0.0118], ["C", 0.665, 0.6651, 0.0127], ["C", 0.8311, 0.0014, 0.0137], ["C", 0.666, 0.1662, 0.0153], ["C", 0.8329, 0.5005, 0.0129], ["C", 0.002, 0.8318, 0.014], ["C", 0.9983, 0.3327, 0.0123], ["Si", 0.1664, 0.6659, 0.0534], ["Si", 0.3335, 0.9998, 0.0528], ["Si", 0.1654, 0.1654, 0.0524], ["Si", 0.3329, 0.4994, 0.0519], ["Si", 0.5, 0.8333, 0.0522], ["Si", 0.4991, 0.3336, 0.0524], ["Si", 0.6657, 0.6658, 0.0525], ["Si", 0.833, 0.0007, 0.053], ["Si", 0.6667, 0.1663, 0.0538], ["Si", 0.8339, 0.5006, 0.0527], ["Si", 0.0007, 0.833, 0.0531], ["Si", 0.9998, 0.3334, 0.0523], ["C", 0.1667, 0.5, 0.0658], ["C", 0.3333, 0.8333, 0.0658], ["C", 0.1667, 1.0, 0.0658], ["C", 0.3333, 0.3333, 0.0658], ["C", 0.5, 0.6667, 0.0658], ["C", 0.5, 0.1667, 0.0658], ["C", 0.6667, 0.5, 0.0658], ["C", 0.8333, 0.8333, 0.0658], ["C", 0.6667, 1.0, 0.0658], ["C", 0.8333, 0.3333, 0.0658], ["C", 0.0, 0.6667, 0.0658], ["C", 0.0, 0.1667, 0.0658], ["Si", 0.1667, 0.5, 0.1054], ["Si", 0.3333, 0.8333, 0.1054], ["Si", 0.1667, 1.0, 0.1054], ["Si", 0.3333, 0.3333, 0.1054], ["Si", 0.5, 0.6667, 0.1054], ["Si", 0.5, 0.1667, 0.1054], ["Si", 0.6667, 0.5, 0.1054], ["Si", 0.8333, 0.8333, 0.1054], ["Si", 0.6667, 1.0, 0.1054], ["Si", 0.8333, 0.3333, 0.1054], ["Si", 0.0, 0.6667, 0.1054], ["Si", 0.0, 0.1667, 0.1054], ["C", 0.1667, 0.6667, 0.1186], ["C", 0.3333, 0.0, 0.1186], ["C", 0.1667, 0.1667, 0.1186], ["C", 0.3333, 0.5, 0.1186], ["C", 0.5, 0.8333, 0.1186], ["C", 0.5, 0.3333, 0.1186], ["C", 0.6667, 0.6667, 0.1186], ["C", 0.8333, 0.0, 0.1186], ["C", 0.6667, 0.1667, 0.1186], ["C", 0.8333, 0.5, 0.1186], ["C", 0.0, 0.8333, 0.1186], ["C", 0.0, 0.3333, 0.1186], ["Si", 0.1667, 0.6667, 0.1581], ["Si", 0.3333, 0.0, 0.1581], ["Si", 0.1667, 0.1667, 0.1581], ["Si", 0.3333, 0.5, 0.1581], ["Si", 0.5, 0.8333, 0.1581], ["Si", 0.5, 0.3333, 0.1581], ["Si", 0.6667, 0.6667, 0.1581], ["Si", 0.8333, 0.0, 0.1581], ["Si", 0.6667, 0.1667, 0.1581], ["Si", 0.8333, 0.5, 0.1581], ["Si", 0.0, 0.8333, 0.1581], ["Si", 0.0, 0.3333, 0.1581], ["C", 1.0, 0.5, 0.1712], ["C", 0.1667, 0.8333, 0.1712], ["C", 0.0, 0.0, 0.1712], ["C", 0.1667, 0.3333, 0.1712], ["C", 0.3333, 0.6667, 0.1712], ["C", 0.3333, 0.1667, 0.1712], ["C", 0.5, 0.5, 0.1712], ["C", 0.6667, 0.8333, 0.1712], ["C", 0.5, 1.0, 0.1712], ["C", 0.6667, 0.3333, 0.1712], ["C", 0.8333, 0.6667, 0.1712], ["C", 0.8333, 0.1667, 0.1712], ["Si", 1.0, 0.5, 0.2108], ["Si", 0.1667, 0.8333, 0.2108], ["Si", 0.0, 0.0, 0.2108], ["Si", 0.1667, 0.3333, 0.2108], ["Si", 0.3333, 0.6667, 0.2108], ["Si", 0.3333, 0.1667, 0.2108], ["Si", 0.5, 0.5, 0.2108], ["Si", 0.6667, 0.8333, 0.2108], ["Si", 0.5, 1.0, 0.2108], ["Si", 0.6667, 0.3333, 0.2108], ["Si", 0.8333, 0.6667, 0.2108], ["Si", 0.8333, 0.1667, 0.2108], ["C", 0.1667, 0.6667, 0.224], ["C", 0.3333, 0.0, 0.224], ["C", 0.1667, 0.1667, 0.224], ["C", 0.3333, 0.5, 0.224], ["C", 0.5, 0.8333, 0.224], ["C", 0.5, 0.3333, 0.224], ["C", 0.6667, 0.6667, 0.224], ["C", 0.8333, 0.0, 0.224], ["C", 0.6667, 0.1667, 0.224], ["C", 0.8333, 0.5, 0.224], ["C", 0.0, 0.8333, 0.224], ["C", 0.0, 0.3333, 0.224], ["H", 0.1667, 0.6667, 0.2464], ["H", 0.3333, 0.0, 0.2464], ["H", 0.1667, 0.1667, 0.2464], ["H", 0.3333, 0.5, 0.2464], ["H", 0.5, 0.8333, 0.2464], ["H", 0.5, 0.3333, 0.2464], ["H", 0.6667, 0.6667, 0.2464], ["H", 0.8333, 0.0, 0.2464], ["H", 0.6667, 0.1667, 0.2464], ["H", 0.8333, 0.5, 0.2464], ["H", 0.0, 0.8333, 0.2464], ["H", 0.0, 0.3333, 0.2464], ["O", 0.0565, 0.9426, 0.8364], ["P", 0.1839, 0.0228, 0.6213], ["N", 0.7231, 0.2259, 0.6381], ["B", 0.1602, 0.917, 0.7712], ["N", 0.2114, 0.0537, 0.653], ["O", 0.5781, 0.5498, 0.693], ["O", 0.9235, 0.0553, 0.8584], ["N", 0.8191, 0.0836, 0.7007], ["O", 0.9842, 0.7006, 0.652], ["O", 0.3078, 0.6347, 0.8847], ["N", 0.3325, 0.6355, 0.6111], ["O", 0.1473, 0.9801, 0.9319], ["O", 0.0432, 0.0962, 0.7258], ["O", 0.2917, 0.4067, 0.8705], ["P", 0.62, 0.6754, 0.6733], ["O", 0.7872, 0.1423, 0.8276], ["O", 0.9958, 0.1005, 0.8085], ["P", 0.1706, 0.4905, 0.6204], ["N", 0.6268, 0.7989, 0.6096], ["B", 0.0256, 0.9737, 0.7392], ["O", 0.8944, 0.8763, 0.9225], ["O", 0.3034, 0.4888, 0.822], ["O", 0.9521, 0.375, 0.7917], ["O", 0.6724, 0.3113, 0.9684], ["O", 0.4518, 0.54, 0.9104], ["P", 0.1324, 0.0797, 0.8166], ["P", 0.2976, 0.4996, 0.898], ["O", 0.5451, 0.9605, 0.7089], ["N", 0.6844, 0.8827, 0.7413], ["P", 0.9652, 0.1829, 0.7168], ["O", 0.8533, 0.1549, 0.6062], ["O", 0.8015, 0.1677, 0.9657], ["B", 0.8459, 0.2154, 0.6306], ["O", 0.495, 0.5031, 0.9626], ["O", 0.533, 0.9723, 0.6588], ["O", 0.4921, 0.5153, 0.6075], ["P", 0.318, 0.7845, 0.9001], ["O", 0.6849, 0.6816, 0.9302], ["O", 0.4763, 0.4058, 0.736], ["P", 0.9241, 0.1518, 0.8324], ["O", 0.3266, 0.1517, 0.9656], ["O", 0.1484, 0.9715, 0.7461], ["O", 0.3198, 0.7625, 0.6818], ["O", 0.951, 0.9541, 0.9677], ["O", 0.0937, 0.5507, 0.7524], ["O", 0.1769, 0.8818, 0.6086], ["O", 0.3154, 0.7925, 0.7396], ["P", 0.3653, 0.1463, 0.6684], ["B", 0.0352, 0.9436, 0.9138], ["O", 0.9564, 0.2439, 0.6489], ["N", 0.037, 0.4985, 0.6099], ["B", 0.7531, 0.8045, 0.7465], ["O", 0.1791, 0.4708, 0.653], ["O", 0.7547, 0.7105, 0.6559], ["O", 0.0803, 0.29, 0.6935], ["O", 0.1766, 0.3561, 0.607], ["O", 0.2642, 0.8458, 0.8795], ["O", 0.3051, 0.667, 0.9656], ["P", 0.2903, 0.1295, 0.9336], ["O", 0.3732, 0.027, 0.689], ["P", 0.5029, 0.5568, 0.7468], ["N", 0.1771, 0.4227, 0.9198], ["P", 0.6836, 0.9455, 0.7127], ["P", 0.2254, 0.3503, 0.8408], ["N", 0.1529, 0.7926, 0.7806], ["P", 0.8375, 0.6287, 0.6415], ["O", 0.18, 0.8109, 0.9674], ["O", 0.1747, 0.6906, 0.9225], ["N", 0.408, 0.1344, 0.9149], ["O", 0.4152, 0.6065, 0.7327], ["O", 0.6721, 0.2022, 0.9234], ["N", 0.3799, 0.2738, 0.6878], ["P", 0.5624, 0.2658, 0.9056], ["P", 0.814, 0.8092, 0.951], ["N", 0.5957, 0.4088, 0.923], ["P", 0.0314, 0.3676, 0.6711], ["B", 0.1852, 0.3248, 0.9377], ["P", 0.2121, 0.7143, 0.7616], ["O", 0.8235, 0.6566, 0.6095], ["N", 0.2462, 0.222, 0.832], ["P", 0.669, 0.1779, 0.9543], ["O", 0.3034, 0.6587, 0.7866], ["N", 0.0203, 0.5288, 0.9644], ["P", 0.9498, 0.9211, 0.8615], ["O", 0.0627, 0.978, 0.8865], ["O", 0.838, 0.6908, 0.9665], ["O", 0.0392, 0.0109, 0.6093], ["O", 0.9598, 0.4416, 0.682], ["O", 0.1496, 0.3074, 0.9655], ["N", 0.9593, 0.274, 0.7417], ["N", 0.4958, 0.0039, 0.6085], ["P", 0.3076, 0.5201, 0.7886], ["O", 0.0606, 0.3081, 0.8419], ["O", 0.899, 0.8547, 0.7475], ["P", 0.5582, 0.0886, 0.6356], ["P", 0.5219, 0.3756, 0.7049], ["O", 0.2407, 0.2401, 0.9262], ["P", 0.4956, 0.6567, 0.6193], ["P", 0.1616, 0.6633, 0.9539], ["O", 0.6482, 0.8135, 0.6876], ["P", 0.426, 0.9138, 0.6851], ["O", 0.6471, 0.3568, 0.7072], ["O", 0.8232, 0.7795, 0.8639], ["O", 0.1883, 0.0361, 0.7924], ["O", 0.183, 0.3906, 0.7742], ["O", 0.532, 0.0397, 0.966], ["O", 0.49, 0.6303, 0.6523], ["B", 0.6627, 0.3308, 0.6354], ["O", 0.4496, 0.8485, 0.9172], ["O", 0.3104, 0.1541, 0.6052], ["N", 0.5032, 0.1992, 0.6475], ["O", 0.7287, 0.4696, 0.6493], ["P", 0.5602, 0.5246, 0.9312], ["O", 0.4503, 0.5232, 0.7803], ["O", 0.6106, 0.2806, 0.8769], ["P", 0.0224, 0.3902, 0.7648], ["O", 0.6475, 0.3533, 0.6064], ["O", 0.6934, 0.8352, 0.9655], ["O", 0.6693, 0.6512, 0.751]]}, "definitions": "The barrier for holes is the channel's valence edge less the insulator's, and that for electrons is the insulator's conduction edge less the channel's. By our own rule, the glass's valence edge passes over one filled level for every 20 anions, which in oxides usually puts it 0.2 to 0.7 eV under the highest, and with nitrogen can put it further. Its conduction edge passes over up to as many empty levels that are spread over fewer than ten atoms.", "run_times": ["r²SCAN and HSE06 on the channel's crystal (8 atoms): 8 s on 16 vCPUs (Intel Xeon).", "melt, quench and vibrations of the glass with PET-MAD, 6 runs (108 atoms): 973 to 1,247 s each on 4 vCPUs (Intel Xeon).", "r²SCAN relaxation of the glass in the DFT code, 4 runs (108 atoms): 296 to 1,444 s each on 16 vCPUs (AMD EPYC, Intel Xeon).", "levels of the glass in the DFT code, once with HSE06 and twice with dielectric-dependent PBE0, 4 runs (108 atoms): 192 to 356 s each on 16 vCPUs (AMD EPYC, Intel Xeon).", "r²SCAN relaxation of the glass in the DFT code, with no result, 2 runs: 371 to 1,265 s each on 16 vCPUs (AMD EPYC).", "melt and quench of the insulator on the channel with PET-MAD, 10 runs (287 atoms): 872 to 4,203 s each on 16 vCPUs (AMD EPYC, Intel Xeon).", "r²SCAN relaxation of the stack in the DFT code, 10 runs (383 atoms): 335 to 662 s each on 16 vCPUs (Intel Xeon)."]}